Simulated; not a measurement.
{"formula": "YZr2Pt9", "space_group": "P4/mmm", "property": "relaxed structure and formation energy", "method": {"name": "r²SCAN", "program": "our DFT code", "known_error": "On alloys and other crystals with few anions or none in our tests, it missed measured formation enthalpies by 0.05 eV per atom and volumes by 1.5% on average. Its competing phases and elements may have used any of our builds. Put on one zero, their energies agreed within 0.13 meV per atom in nine of ten, but about one magnetic run in fifty ended in another state."}, "notes": ["A learned potential took the relaxation's first steps, and DFT finished it. No distortion of lower symmetry was looked for, except any that an order of spins or orbitals brings, so the crystal may be unstable against one.", "The values with spin–orbit coupling rest on a further run, with no atom moved. All the others leave it out. In our tests on six compounds, our DFT code and VASP differed by 0.01 eV per atom on average in the coupling's effect on the formation energy.", "The hull is built from a list of measured and predicted phases of these elements, in the same method. Most of those were relaxed by a learned potential and then loosely by DFT, which in a few left the potential's cell as it was.", "In our tests the cohesive energies of 22 transition metals missed by 0.4 eV per atom on average, and a compound carries its elements' errors in proportion.", "The states at the Fermi level are averaged over about 0.1 eV.", "A label such as Pt1 counts that element's sites, in the structure's order.", "The formation energy is relative to hcp Y (ferromagnetic in r²SCAN, unlike the real metal; the moments lower that metal by about 40 meV per Y atom), ω-Zr (lower in r²SCAN than its usual form) and fcc Pt.", "Our list of phases has no other structure of this formula, so none was compared."], "values": {"formation_energy_eV_per_atom": -1.114, "energy_above_hull_meV_per_atom": 0, "cohesive_energy_eV_per_atom": 6.67, "band_gap_eV": 0.0, "states_at_fermi_level_per_eV_per_atom": 0.29, "unenhanced_sommerfeld_coefficient_mJ_per_K2_per_mol_of_atoms": 0.69, "density_g_per_cm3": 16.94, "volume_Å3_per_atom": 16.56, "magnetic_order": "none", "formation_energy_with_spin_orbit_eV_per_atom": -1.077, "band_gap_with_spin_orbit_eV": 0.0, "states_at_fermi_level_with_spin_orbit_per_eV_per_atom": 0.28, "dimensions_of_bonding": 3, "is_polar": false, "nearest_neighbours_Å": {"Zr–Pt": 2.8, "Pt–Pt": 2.83, "Y–Pt": 2.86}, "neighbours": {"Y": "12 Pt (4 at 2.86 and 8 at 2.93 Å) [cuboctahedron]", "Zr": "12 Pt (4 at 2.80 and 8 at 2.86 Å) [cuboctahedron]", "Pt1": "4 Y at 2.86 Å and 8 Pt at 2.93 Å [cuboctahedron]", "Pt2": "8 Pt (4 at 2.83 and 4 at 2.86 Å) and 4 Zr at 2.86 Å [cuboctahedron]", "Pt3": "8 Pt at 2.83 Å and 4 Zr at 2.86 Å [cuboctahedron]", "Pt4": "2 Zr at 2.80 Å, 8 Pt (2 at 2.83, 4 at 2.86 and 2 at 2.93 Å) and 2 Y at 2.93 Å [cuboctahedron]"}, "lowest_mixture_of_other_formulas": [{"formula": "YZrPt6", "space_group": "P4/mmm", "share_of_atoms": 0.667, "formation_energy_eV_per_atom": -1.106, "structure_is_from": "Alexandria"}, {"formula": "ZrPt3", "space_group": "P6_3/mmc", "share_of_atoms": 0.333, "formation_energy_eV_per_atom": -1.119, "structure_is_from": "the Materials Project"}], "energy_above_that_mixture_meV_per_atom": -4}, "structure": {"cell": {"a": 4.045, "c": 12.146}, "sites": [["Y", "1a", 0, 0, 0], ["Zr", "2g", 0, 0, 0.3334], ["Pt", "1c", 0.5, 0.5, 0], ["Pt", "2e", 0, 0.5, 0.5], ["Pt", "2h", 0.5, 0.5, 0.3369], ["Pt", "4i", 0, 0.5, 0.174]], "relaxed_in": "r²SCAN", "before_relaxation": {"source": "a calculated one from the Alexandria database", "space_group": "P4/mmm", "cell": {"a": 4.078, "c": 12.236}, "sites": [["Y", "1a", 0, 0, 0], ["Zr", "2g", 0, 0, 0.3336], ["Pt", "1c", 0.5, 0.5, 0], ["Pt", "2e", 0, 0.5, 0.5], ["Pt", "2h", 0.5, 0.5, 0.3369], ["Pt", "4i", 0, 0.5, 0.1739]]}}, "notes_on_the_results": {"notes": ["The relaxed crystal is itself among the listed phases, one from Alexandria.", "No lower state came from starting with parallel spins."]}, "run_times": {"relaxation_and_ground_state": ["The learned potential PET-MAD, first guess at the structure, which DFT may not use (12 atoms): 12 s on 4 vCPUs (AMD EPYC).", "Our DFT code, r²SCAN single point, 5 runs (12 atoms): from 12 s (144 k-points, light settings) to 21 s (144 k-points, spin-polarised, light settings) on 4 vCPUs (AMD EPYC), summing to 82 s.", "Our DFT code, r²SCAN relaxation (12 atoms, 243 k-points, 5 steps): 10 s on 16 vCPUs (AMD EPYC).", "Our DFT code, r²SCAN single point with band energies (12 atoms, 256 k-points, bands at 115 k-points): 13 s on 16 vCPUs (AMD EPYC).", "Our DFT code, r²SCAN single point with density of states (12 atoms, 147 k-points, 1,176-point k-mesh for the density of states): 11 s on 16 vCPUs (AMD EPYC).", "Our DFT code, r²SCAN+SOC single point with density of states (12 atoms, 147 k-points, 1,176-point k-mesh for the density of states): 33 s on 16 vCPUs (AMD EPYC).", "Together these used 24 vCPU-minutes."]}}